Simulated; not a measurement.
{"step": "CH3CH(CH3)NCHCNCH(CH3)CH3* → CH3CH(CH3)NCCHNC(CH3)CH3* + H*", "face": "CoSi(100)", "about": "Part of a network of reactions for the thermal atomic layer deposition of CoSi on itself. The slab was cut from the crystal at rev-vdW-DF2's lattice (a = 4.419 Å), and is 7.5 Å thick, with its lowest 50% of atoms held and Co and Si outermost. In rev-vdW-DF2 it had the lowest surface energy, by only 1 to 3%, of 29 endings of 6 low-index faces that aren't polar, each in its smallest cell, at chemical potentials midway between those of the film's equilibria with its two neighbouring solids. In rev-vdW-DF2's tests of this slab with Cl, CO and an adatom, a finer k-mesh than the energies' moved an energy of adsorption by up to 0.008 eV (0.5%), a wider cell (where the site was the same) by 0.005 eV (0.3%), and more held layers by 0.01 eV (0.7%), where the percentages are of those energies' mean size. The clean slab has no moment in rev-vdW-DF2, but r²SCAN+rVV10 has a magnetic state that is 20 meV an atom lower, which isn't used.", "method": "Plane-wave PAW DFT in our DFT code. rev-vdW-DF2 made the structures and vibrations, from starts that learned potentials proposed, and r²SCAN+rVV10, optB88-vdW and RPBE are single points on those structures. optB88-vdW is close kin to rev-vdW-DF2, so their agreement shows little, and RPBE has no dispersion, so it binds large fragments too weakly. A star marks what is adsorbed. Each fragment is alone in its cell on a clean face, where a film that grows is crowded and rough. Energies are electronic, with no zero-point energy unless they say so. The slab is Co64Si64, with its lowest 64 atoms held, in a cell of 1.56 nm² by 25 Å, with a dipole correction. Its k-mesh is 2×2 shifted for structures and 2×2 shifted for energies, which are extrapolated from a Gaussian smearing of 0.2 eV. Each energy had a search for lower electronic states. rev-vdW-DF2's also tested for a magnet, and the other methods have spin only where it found one. Wavenumbers are with the slab held still, so by the reduced mass the stretch of a bond to one of its atoms is too low, by up to about half where that atom is much the lighter. Reactants and products are each at their lowest found, and apart, from runs that aren't among those timed here. Atoms count as bonded within 1.22 times the sum of their covalent radii plus 0.1 Å, and hollows of different stacking aren't told apart.", "search": "The learned potential PET-MAD began 18 scans and 40 guesses with the bonds half made, and refined the lowest, which it also tried at 24 other places. Another learned potential climbed from 32 copies of the lowest tops. DFT tried 1 of the lowest paths, and a lower one may exist. Moves between sites and conformers are taken to be faster than the step. One calculator jumped between all these structures, which is the likely cause of any warning on its trajectory's energy.", "known_errors": ["Against 15 barriers of small molecules on Ru, Rh, Ir and NiAl, derived from measurements (three are those of functionals that match molecular beams, one of them RPBE), the mean absolute error was 0.41 eV (46% of the mean size) in rev-vdW-DF2, 0.50 (55%) in r²SCAN+rVV10, 0.35 (39%) in optB88-vdW and 0.16 (18%) in RPBE. On average rev-vdW-DF2 put the 7 from the gas 0.56 eV (77%) too low, the 5 splittings on the surface 0.29 eV (31%) too low and the 3 recombinations 0.28 eV (22%) too high. In rev-vdW-DF2, 29 differences between them of over 0.2 eV (0.87 on average) were 58% off, and 86% had the right sign. So rev-vdW-DF2 missed our pass mark (0.2 eV and 25%, with differences under 50% off and 85% right in sign). RPBE met it. Trends between faces are barely tested. No measured case had a halogen, a precursor or a large ligand, or was on Mo or a silicide.", "A random 162 steps were searched again on PET-MAD alone, about three times as hard and from another seed. In rev-vdW-DF2 its top was over 0.1 eV lower (about 14% of a typical barrier) in 24, and that much higher in 11. Only 10 of the lower ones were converged saddles that lead to the products, and those were at most 0.5 eV lower.", "As a test of the program alone, VASP made r²SCAN+rVV10 single points on the same structures for 1099 steps of smaller fragments without spin. Its barriers differed from our DFT code's by a mean 0.004 eV (0.6% of their mean size), and by at most 0.03."], "outcome": "The top is a saddle that was converged on DFT's forces, with a negative curvature along its mode. DFT relaxations from its two sides gave the structures before and after it. Those could stop at 0.05 eV/Å, so either may be a shelf and no true minimum.", "top_above_the_reactants_eV": {"rev-vdW-DF2": 0.86, "r²SCAN+rVV10": 0.88, "optB88-vdW": 0.94, "RPBE": 1.05, "range": "0.19 eV, 20% of their mean size (0.08 eV without RPBE)"}, "reaction_energy_eV": {"rev-vdW-DF2": 0.49, "r²SCAN+rVV10": 0.51, "optB88-vdW": 0.55, "RPBE": 0.67, "range": "0.18 eV, 32% of their mean size (0.06 eV without RPBE)", "signs": "agree"}, "rates": {"about": "By transition-state theory, at kT/h over the highest in free energy of the top and the two sides, with no tunnelling, diffusion or count of equivalent paths. Where two fragments meet, a constant is per site, and is to be multiplied by both coverages. The adsorbate's atoms vibrate harmonically on a rigid slab, with imaginary modes and those under 50 cm⁻¹ raised to that, which understates the entropy of what is loosely bound.", "°C": [200, 300, 400], "forward": {"rev-vdW-DF2_zero_point_change_to_the_top_eV": -0.14, "rev-vdW-DF2_prefactor_over_the_top_at_300_°C_per_s": "1.2e+12", "log10_rate_constant_per_s": {"rev-vdW-DF2": [4.4, 5.8, 6.8], "r²SCAN+rVV10": [4.1, 5.6, 6.6], "optB88-vdW": [3.6, 5.1, 6.2], "RPBE": [2.4, 4.1, 5.4], "range": [2.0, 1.7, 1.4], "range_without_RPBE": [0.8, 0.7, 0.6]}}, "backward": {"rev-vdW-DF2_zero_point_change_to_the_top_eV": 0.01, "rev-vdW-DF2_prefactor_over_the_top_at_300_°C_per_s": "6.5e+12", "log10_rate_constant_per_s": {"rev-vdW-DF2": [8.8, 9.5, 10.0], "r²SCAN+rVV10": [8.7, 9.4, 10.0], "optB88-vdW": [8.5, 9.3, 9.9], "RPBE": [8.6, 9.4, 9.9], "range": [0.3, 0.2, 0.1], "range_without_RPBE": [0.3, 0.2, 0.1]}}}, "in_rev-vdW-DF2": {"apart": {"CH3CH(CH3)NCHCNCH(CH3)CH3*": "N to 1 Si; C to 1 Co (×2); N to 1 Co and 1 Si", "CH3CH(CH3)NCCHNC(CH3)CH3*": "C to 1 Co; N to 1 Co and 1 Si (×2); C to 2 Co", "H*": "H to 1 Co and 1 Si"}, "along_the_path": {"before": {"eV_against_the_top_on_the_structures_mesh": -0.71, "parting_C16–H17_Å": 1.1, "bonded": "N to 1 Co and 1 Si; C to 2 Co and 1 Si; N to 1 Si"}, "top": {"eV_against_the_top_on_the_structures_mesh": 0.0, "parting_C16–H17_Å": 1.72, "bonded": "N to 1 Co and 1 Si; C to 2 Co and 1 Si; N to 1 Si; C to 1 Co; H to 1 Co"}, "after": {"eV_against_the_top_on_the_structures_mesh": -0.11, "parting_C16–H17_Å": 2.44, "bonded": "N to 1 Co and 1 Si; C to 2 Co; N to 1 Si; C to 1 Co; H to 2 Co"}}, "at_the_top": {"bonds_to_the_slab_Å": {"N11–Si(s)": [1.83], "N11–Co(s)": [2.04], "C12–Co(s)": [1.96, 2.06], "C12–Si(s)": [2.42], "N15–Si(s)": [1.87], "C16–Co(s)": [2.15], "H17–Co(s)": [1.48]}, "own_bonds_Å": {"C1–C5": 1.53, "C5–C7": 1.52, "C5–N11": 1.48, "N11–C12": 1.42, "C12–C13": 1.41, "C13–N15": 1.35, "N15–C16": 1.44, "C16–C18": 1.52, "C16–C22": 1.52}, "bader_charge_e": -1.55, "bader_charges_e": {"C1": 0.02, "C5": 0.34, "C7": 0.01, "N11": -1.35, "C12": 0.04, "C13": 0.42, "N15": -1.38, "C16": 0.26, "C18": 0.03, "C22": 0.03}, "work_function_eV": {"clean": 4.79, "with_it": 3.92}, "d_band_centre_of_the_bonded_atoms_when_clean_eV": -1.15, "largest_move_of_a_slab_atom_Å": 0.23, "wavenumbers_cm-1": "525i 64 84 100 117 142 160 200 205 232 241 251 264 266 325 343 360 390 402 423 449 462 481 511 560 602 682 710 814 838 898 908 924 936 982 985 1062 1094 1113 1131 1156 1166 1201 1234 1286 1288 1328 1348 1349 1366 1368 1406 1419 1421 1427 1430 1439 1442 1444 1452 2046 2907 2911 2922 2935 2938 2985 2989 3003 3006 3012 3019 3020 3027 3089", "structure_Å": "C1 0.00 0.00 3.53; H2 -0.28 -0.12 4.59; H3 0.07 -1.00 3.08; H4 0.99 0.47 3.48; C5 -1.06 0.83 2.79; H6 -1.15 1.82 3.26; C7 -2.42 0.15 2.83; H8 -2.39 -0.84 2.35; H9 -2.74 0.02 3.87; H10 -3.18 0.76 2.31; N11 -0.61 1.05 1.40; C12 0.43 1.96 1.07; C13 0.94 2.88 2.00; H14 0.45 3.09 2.95; N15 1.99 3.65 1.63; C16 2.21 4.97 2.17; H17 2.05 6.41 1.24; C18 1.18 5.42 3.19; H19 1.26 4.83 4.12; H20 1.36 6.47 3.44; H21 0.15 5.33 2.81; C22 3.63 5.18 2.67; H23 4.37 4.74 2.00; H24 3.73 4.71 3.67; H25 3.85 6.26 2.77; Si(s) -0.28 -0.09 0.00; Co(s) -1.30 2.39 0.02; Co(s) 1.22 1.66 -0.70; Si(s) 2.89 3.19 0.06; Co(s) 1.83 5.48 0.11"}}, "notes": ["Whatever has over nine atoms other than H is in a wider cell than the rest. Each energy is taken against its own cell's clean slab."], "run_times": ["a search for a fragment's poses with the learned potential PET-MAD (153 atoms): 1,518 s on 16 vCPUs (AMD EPYC).", "a search for a step's saddles with the learned potential PET-MAD (153 atoms): 2,428 s on 16 vCPUs (AMD EPYC).", "rev-vdW-DF2 search for a saddle and its ends in our DFT code, with the learned potential PET-MAD choosing the steps (153 atoms): 1,323 s on 16 vCPUs (AMD EPYC).", "rev-vdW-DF2 relaxation of a slab in our DFT code (128 atoms): 64 s on 16 vCPUs (AMD EPYC).", "rev-vdW-DF2 single point on a slab in our DFT code, with a search for lower electronic states, 3 runs (128 to 153 atoms): 55 to 1,913 s each on 16 vCPUs (AMD EPYC).", "r²SCAN+rVV10 single point on a slab in our DFT code, with a search for lower electronic states, 2 runs (128 to 153 atoms): 196 to 431 s each on 16 vCPUs (AMD EPYC, Intel Xeon).", "optB88-vdW single point on a slab in our DFT code, with a search for lower electronic states, 2 runs (128 to 153 atoms): 63 to 90 s each on 16 vCPUs (AMD EPYC, Intel Xeon).", "RPBE single point on a slab in our DFT code, with a search for lower electronic states, 2 runs (128 to 153 atoms): 44 to 101 s each on 16 vCPUs (AMD EPYC).", "searches for saddles and their ends with a learned potential, and not DFT (153 atoms): 12 s on one shared H100.", "rev-vdW-DF2 force constants of an adsorbate by finite differences in our DFT code, 5 runs (153 atoms): 838 to 3,038 s each on 16 vCPUs (AMD EPYC, Intel Xeon)."]}